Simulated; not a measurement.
{"formula": "Rb2TeO3", "space_group": "P-3", "property": "relaxed structure and formation energy", "method": {"name": "r²SCAN", "program": "dft", "known_error": "On oxides and halides in our tests, it missed measured formation enthalpies by 0.07 eV per atom and volumes by 1% on average. Its competing phases and elements may have used any of our builds. Put on one zero, their energies agreed within 0.13 meV per atom in nine of ten, but about one magnetic run in fifty ended in another state."}, "notes": ["A learned potential took the relaxation's first steps, and DFT finished it. No distortion of lower symmetry was looked for, except any that an order of spins or orbitals brings, so the crystal may be unstable against one.", "The values with spin–orbit coupling rest on a further run, with no atom moved. All the others leave it out.", "The hull is built from a list of measured and predicted phases of these elements, in the same method. Most of those were relaxed by a learned potential and then loosely by DFT, which in a few left the potential's cell as it was.", "A label such as Rb1 counts that element's sites, in the structure's order.", "The formation energy is relative to bcc Rb, trigonal Te and O₂ molecules.", "The gap in r²SCAN is typically 20 to 30% too narrow, by our tests."], "values": {"formation_energy_eV_per_atom": -1.612, "energy_above_hull_meV_per_atom": 0, "cohesive_energy_eV_per_atom": 3.66, "band_gap_eV": 3.93, "gap_is_direct": false, "least_direct_gap_eV": 4.12, "density_g_per_cm3": 4.18, "volume_Å3_per_atom": 22.92, "magnetic_order": "none", "formation_energy_with_spin_orbit_eV_per_atom": -1.604, "band_gap_with_spin_orbit_eV": 3.93, "least_direct_gap_with_spin_orbit_eV": 4.11, "dimensions_of_bonding": 3, "is_polar": false, "nearest_neighbours_Å": {"Te–O": 1.86, "Rb–O": 2.84}, "neighbours": {"Rb1": "6 O at 2.84 Å [RbO₆ octahedron, angles 86 to 94°]", "Rb2": "6 O at 2.98 Å [RbO₆ octahedron, angles 81 to 99°]", "Rb3": "6 O (3 at 2.92 and 3 at 3.17 Å), 2 Te at 3.55 and 3.89 Å and 3 Rb at 3.89 Å [3 more O at 3.83 Å]", "Te": "3 O at 1.86 Å and 5 Rb (1 at 3.55, 1 at 3.89 and 3 at 3.93 Å)", "O": "1 Te at 1.86 Å and 4 Rb at 2.84 to 3.17 Å"}, "shortest_distances_of_other_pairs_Å": {"Rb–Rb": 3.72}, "lowest_mixture_of_other_formulas": [{"formula": "Rb6Te2O9", "space_group": "C2/c", "share_of_atoms": 0.634, "formation_energy_eV_per_atom": -1.559, "structure_is_from": "the Materials Project"}, {"formula": "Rb2Te2O5", "space_group": "P2_1/c", "share_of_atoms": 0.296, "formation_energy_eV_per_atom": -1.466, "structure_is_by_analogy": true}, {"formula": "Rb5Te3", "space_group": "I4/m", "share_of_atoms": 0.07, "formation_energy_eV_per_atom": -1.169, "structure_is_by_analogy": true}], "energy_above_that_mixture_meV_per_atom": -108}, "measured": ["Measured on Rb2TeO3 (C2/m): volume 22.73 Å³/atom (diffraction)."], "structure": {"cell": {"a": 6.53, "c": 7.447}, "sites": [["Rb", "1a", 0, 0, 0], ["Rb", "1b", 0, 0, 0.5], ["Rb", "2d", "1/3", "2/3", 0.1282], ["Te", "2d", "1/3", "2/3", 0.651], ["O", "6g", 0.1214, 0.3857, 0.7648]], "relaxed_in": "r²SCAN", "before_relaxation": {"source": "a calculated one from the Alexandria database", "space_group": "P-3", "cell": {"a": 6.653, "c": 7.594}, "sites": [["Rb", "1a", 0, 0, 0], ["Rb", "1b", 0, 0, 0.5], ["Rb", "2d", "1/3", "2/3", 0.1319], ["Te", "2d", "1/3", "2/3", 0.6553], ["O", "6g", 0.118, 0.3867, 0.7658]]}}, "notes_on_the_results": {"notes": ["Another structure of this formula, one built by analogy with a form of Cs₂TeO₃, in space group P321, lies 4 meV per atom above the crystal, which counts as a tie, and has nearly the same volume.", "Another structure of this formula, one from the Materials Project in space group C2/m, lies 11 meV per atom above the crystal.", "The relaxed crystal is itself among the listed phases, one built by analogy with a form of K₂TeO₃.", "No moments survive from a start with parallel spins.", "The band gap is indirect, from A to a point near k = (0.33, 0.33, 0.21). The least direct gap lies at a point near k = (0.3, 0.33, 0.3). Here k is in the reciprocal axes of the conventional cell."]}, "run_times": {"relaxation_and_ground_state": ["The learned potential PET-MAD, first guess at the structure, which DFT may not use (12 atoms): 12 s on 4 vCPUs (Intel Xeon).", "r²SCAN single point, 3 runs (12 atoms): from 9 s (3×3×3 k-mesh) to 20 s (144 k-points) on 4 vCPUs (Intel Xeon), summing to 45 s.", "r²SCAN relaxation (12 atoms, 36 k-points, 5 steps): 21 s on 4 vCPUs (Intel Xeon).", "r²SCAN single point with band energies, 2 runs (12 atoms, 36 k-points): 3 s (bands at 65 k-points) and 8 s (bands at 69 k-points) on 16 vCPUs.", "r²SCAN single point with band energies, 2 runs (12 atoms, 36 k-points): 17 s (bands at 8 k-points) and 21 s (bands at 32 k-points) on 4 vCPUs (Intel Xeon).", "r²SCAN+SOC single point with band energies (12 atoms, 3×3×3 k-mesh, bands at 11 k-points): 10 s on 16 vCPUs (Intel Xeon).", "Together these used 13 vCPU-minutes."]}}